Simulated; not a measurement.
{"formula": "ScPtAl", "space_group": "Pnma", "property": "surface energy and work function", "of": {"face": "(0 0 1)", "termination": "Sc, with Pt at 0.52 Å beneath it as cut"}, "method": {"name": "r²SCAN on a slab", "program": "dft", "known_error": "In our r²SCAN tests, work functions were 0.2 eV too low on average and up to 0.7 (37 faces of 16 crystals), and five elements' mean surface energies within 21% of measurement; compounds' are untested."}, "notes": ["The surface stress is rough: in our test on one face of a metal, it went from 0.8 to 1.9 N/m with the mesh and the thickness.", "The cut breaks 21.6 Sc–Al (2.96 to 3.10 Å), 14.4 Sc–Pt (2.97 Å), 7.2 Pt–Al (2.54 Å) and 7.2 Sc–Sc (3.38 Å) bonds per nm², for the two new faces together.", "The slab is bare and stoichiometric. A learned potential (PET-OMat) chose its cut and starting positions, from which r²SCAN relaxed it. A reconstruction may have been missed, and no other thickness was tried.", "The values leave out spin–orbit coupling."], "caution": "The crystal's structure or ground state is in some doubt; see the notes after the results.", "values": {"surface_energy_J_per_m2": 1.72, "work_function_eV": 3.59, "tensile_surface_stress_averaged_over_directions_N_per_m": 1.3, "outer_atoms_move_out_from_slab_middle_A": {"Sc": -0.19}}, "structure": {"cell": {"a": 6.453, "b": 4.31, "c": 7.534}, "sites": [["Sc", "4c", 0.0259, 0.25, 0.1833], ["Pt", "4c", 0.2623, 0.25, 0.8849], ["Al", "4c", 0.1504, 0.25, 0.5621]], "relaxed_in": "r²SCAN", "starting_structure": "a calculated one from the Open Quantum Materials Database", "slab": {"atoms": 24, "thickness_A": 15.1, "surface_cell": {"a": 4.31, "b": 6.45, "gamma": 90.0}}}, "ground_state": {"method": "r²SCAN", "program": "dft", "energy_above_hull_meV_per_atom": 0, "magnetic_order": "none"}, "notes_on_the_results": {"notes": ["The remaining notes are on the crystal's structure and ground state.", "Learned potentials relaxed some other structures of this formula and put them higher, and DFT didn't calculate them, so one may still be lower."]}, "run_times": {"this_property": ["The learned potential PET-OMat, first guess at the structure, which DFT may not use (12 atoms): 11 s on 4 vCPUs (AMD EPYC).", "The learned potential PET-OMat, screening and relaxations of candidate slabs, 4 runs (at most 112 atoms): from 34 s (1 face) to 2.4 min (13 faces) on 16 vCPUs (Intel Xeon), summing to 4.4 min.", "r²SCAN relaxation in a fixed cell (36 atoms, 36 k-points, cell with vacuum, 5 steps): 4 s on one H100 GPU.", "r²SCAN relaxation in a fixed cell, 2 runs (24 atoms, cell with vacuum, 5 steps): 62 s (45 k-points) and 2.2 min (54 k-points) on 4 vCPUs (Intel Xeon 6975P-C).", "r²SCAN single point, 4 runs: from 28 s (12 atoms, 1,144 k-points) to 92 s (24 atoms, 104 k-points, cell with vacuum) on 4 vCPUs, summing to 4.0 min.", "r²SCAN single point, 2 runs: 24 s (12 atoms, 1,092 k-points) and 43 s (24 atoms, 117 k-points, cell with vacuum) on 16 vCPUs (AMD EPYC).", "Together these used 2.0 vCPU-hours and 4 s of an H100.", "These runs were for 3 cuts of its faces together."]}}